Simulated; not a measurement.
{"formula": "KPrSiS4", "space_group": "P2_1", "property": "electronic permittivity and Born charges", "method": {"name": "HSE06 perturbation theory, with the ions held, on the structure from r²SCAN+rVV10", "program": "our DFT code", "known_error": "In our tests of HSE06 on 19 crystals without moments, the electronic permittivity was typically 2% from the measured one, and at worst 35% too low, but no tested crystal had 4f in the core."}, "notes": ["The indices and the reflectance, at normal incidence, hold well below the gap and above the vibrations, and the polarisability is by Clausius and Mossotti's relation. A single permittivity is a mean over directions, and the single index and the reflectance follow from the mean electronic permittivity. The principal indices are listed lowest first, and the birefringence is their spread.", "Tensors have x along a and y in the plane of a and b, and a Born tensor is that of the atom at its site's listed position, with a row for each direction of the field. An element's sites are numbered in the structure's order.", "The structure's stability wasn't tested in HSE06.", "The remaining notes are on the crystal's structure and ground state.", "Pr is calculated as trivalent, with its 4f electrons held in the core, so their moment and levels are left out. Its PAW file is pslibrary's, regenerated with an added f projector that was set by agreement with VASP.", "The gap in r²SCAN+rVV10 is usually too narrow, but the 4f levels that are left out, above all Pr's and Tb's, can really lie inside a wide gap, and make the real one narrower still."], "structure": {"cell": {"a": 6.523, "b": 6.617, "c": 8.574, "beta": 107.72}, "sites": [["K", "2a", 0.2223, 0, 0.4324], ["Pr", "2a", 0.2706, 0.0132, 0.9487], ["Si", "2a", 0.2864, 0.4885, 0.1879], ["S", "2a", 0.0917, 0.4878, 0.3423], ["S", "2a", 0.1018, 0.456, 0.9367], ["S", "2a", 0.4834, 0.7506, 0.2221], ["S", "2a", 0.4847, 0.75, 0.7655]], "relaxed_in": "r²SCAN+rVV10", "starting_structure": "a calculated one from the Open Quantum Materials Database"}, "values": {"electronic_permittivity": 4.27, "refractive_index": 2.07, "principal_refractive_indices": [1.923, 2.11, 2.162], "birefringence": 0.239, "reflectance_below_the_gap": 0.121, "electronic_polarisability_Å3_per_formula_unit": 22.0, "electronic_permittivity_tensor": [[4.67, 0, -0.05], [0, 4.45, 0], [-0.05, 0, 3.7]], "born_charges_e": [{"site": "K", "mean": 1.36, "tensor": [[1.17, -0.01, -0.02], [0, 1.2, 0.01], [-0.08, -0.02, 1.72]]}, {"site": "Pr", "mean": 3.44, "tensor": [[4.36, -0.03, -0.11], [0.04, 3.64, 0], [0.12, 0.12, 2.32]]}, {"site": "Si", "mean": 2.29, "tensor": [[2.94, 0.07, -0.01], [0.06, 2.37, 0.29], [-0.39, 0.03, 1.55]]}, {"site": "S1", "mean": -1.74, "tensor": [[-2.42, 0.04, 0.19], [0.06, -1.06, 0.02], [0.32, 0.06, -1.74]]}, {"site": "S2", "mean": -1.84, "tensor": [[-2.24, 0.26, -0.24], [0.24, -1.84, -0.26], [-0.15, -0.14, -1.45]]}, {"site": "S3", "mean": -1.78, "tensor": [[-1.91, -0.08, 0.17], [-0.08, -2.24, 0.22], [0.12, 0.16, -1.17]]}, {"site": "S4", "mean": -1.73, "tensor": [[-1.9, -0.01, 0.02], [0, -2.07, 0.18], [0.07, 0.08, -1.23]]}]}, "ground_state": {"method": "r²SCAN+rVV10", "program": "our DFT code", "energy_above_hull_meV_per_atom": 0, "magnetic_order_without_4f_moments": "none"}, "run_times": {"this_property": ["Our DFT code, HSE06 single point (14 atoms, 18 k-points): 63 s on 16 vCPUs (AMD EPYC).", "Our DFT code, HSE06 DFPT permittivity and Born charges with their ground state (14 atoms, 18 k-points, 32-point k-mesh for the field's response in a reduced basis, 96-point k-mesh for the sum of the electric susceptibility, 2×2×2 k-mesh for the exact exchange in that response): 31 min on 32 vCPUs (AMD EPYC).", "Together these used 17 vCPU-hours."]}}